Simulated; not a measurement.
{"formula": "Cu2ZrBr6", "space_group": "R-3", "property": "relaxed structure and formation energy", "method": {"name": "r²SCAN+rVV10", "program": "dft", "known_error": "On layered crystals in our tests, it missed measured formation enthalpies by 0.08 eV per atom and volumes by 1.9% on average. Its competing phases and elements may have used any of our builds. Put on one zero, their energies agreed within 0.13 meV per atom in nine of ten, but about one magnetic run in fifty ended in another state."}, "notes": ["A learned potential took the relaxation's first steps, and DFT finished it. No distortion of lower symmetry was looked for, except any that an order of spins or orbitals brings, so the crystal may be unstable against one.", "The hull is built from a list of measured and predicted phases of these elements, in the same method. Most of those were relaxed by a learned potential and then loosely by DFT, which in a few left the potential's cell as it was.", "In our tests the cohesive energies of 22 transition metals missed by 0.4 eV per atom on average, and a compound carries its elements' errors in proportion.", "Our list of phases has no other structure of this formula, so none was compared.", "r²SCAN binds monovalent Cu in halides too weakly against divalent Cu and the metal, by 0.3 to 0.5 eV for each Cu atom in our tests against measurement. So it makes the real CuCl, CuBr and CuI unstable, and halides with less Cu too stable.", "r²SCAN+rVV10 puts Cu's and Ag's filled d levels too high, so such a compound's gap is typically 1 to 2 eV too narrow, and can close."], "values": {"formation_energy_eV_per_atom": -1.004, "energy_above_hull_meV_per_atom": 33, "cohesive_energy_eV_per_atom": 3.57, "band_gap_eV": 1.47, "gap_is_direct": false, "least_direct_gap_eV": 1.64, "density_g_per_cm3": 4.82, "volume_Å3_per_atom": 26.73, "magnetic_order": "none", "dimensions_of_bonding": 2, "is_polar": false, "nearest_neighbours_Å": {"Cu–Br": 2.36, "Zr–Br": 2.64}, "neighbours": {"Cu": "3 Br at 2.36 Å [CuBr₃ trigonal plane]", "Zr": "6 Br at 2.64 Å [ZrBr₆ octahedron]", "Br": "1 Cu at 2.36 Å and 1 Zr at 2.64 Å (Cu–Br–Zr 110°)"}, "lowest_mixture_of_other_formulas": [{"formula": "ZrBr4", "space_group": "P2/c", "share_of_atoms": 0.556, "formation_energy_eV_per_atom": -1.582, "structure_is_by_analogy": true}, {"formula": "Cu3Br4", "space_group": "P-43m", "share_of_atoms": 0.389, "formation_energy_eV_per_atom": -0.405, "structure_is_from": "OQMD"}, {"formula": "Cu", "share_of_atoms": 0.056}], "energy_above_that_mixture_meV_per_atom": 33}, "structure": {"cell": {"a": 6.662, "c": 18.773}, "sites": [["Cu", "6c", 0, 0, 0.2581], ["Zr", "3a", 0, 0, 0], ["Br", "18f", 0.0172, 0.3289, 0.083]], "relaxed_in": "r²SCAN+rVV10", "before_relaxation": {"source": "a calculated one, made by putting other elements into a structure from the Materials Project or the Crystallography Open Database and relaxing it with the learned potential PET-OMat", "space_group": "R-3", "cell": {"a": 6.837, "c": 20.446}, "sites": [["Cu", "6c", 0, 0, 0.2654], ["Zr", "3a", 0, 0, 0], ["Br", "18f", 0.0034, 0.3152, 0.0773]]}}, "notes_on_the_results": {"notes": ["Through its 3 Br, Cu shares corners with 3 Zr. Through its 6 Br, Zr shares corners with 6 Cu.", "The strongest bonds, judged by their lengths, form layers, and the shortest contact between those is Br–Br at 3.82 Å.", "The formation energy is relative to fcc Cu, ω-Zr (lower in r²SCAN+rVV10 than its usual form) and solid Br₂.", "No moments survive from a start with parallel spins.", "The band gap is indirect, from Γ to the zone-boundary point k = (0.5, 0, 0.5). The least direct gap lies at a point near k = (0.45, 0.07, 0.46). Here k is in the reciprocal axes of the conventional cell."]}, "run_times": {"relaxation_and_ground_state": ["The learned potential PET-MAD, first guess at the structure, which DFT may not use (9 atoms): 8 s on 4 vCPUs (AMD EPYC).", "r²SCAN+rVV10 single point (9 atoms, 50 k-points, spin-polarised): 17 s on 4 vCPUs (Intel Xeon).", "r²SCAN+rVV10 relaxation (9 atoms, 50 k-points, 7 steps): 14 s on 4 vCPUs (Intel Xeon).", "r²SCAN+rVV10 relaxation (9 atoms, 196 k-points, 2 steps): 5 s on 16 vCPUs (Intel Xeon).", "r²SCAN+rVV10 single point with band energies (9 atoms, 50 k-points, bands at 64 k-points): 9 s on 16 vCPUs (Intel Xeon).", "r²SCAN+rVV10 single point with band energies, 3 runs (9 atoms, 50 k-points): from 7 s (bands at 7 k-points) to 10 s (bands at 27 k-points) on 4 vCPUs (Intel Xeon), summing to 26 s.", "Together these used 8.1 vCPU-minutes."]}}